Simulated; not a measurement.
{"series": "Ions by the loss of X from Ga(OiPr)X, in the gas", "what_changes": "the ligand X", "about": "These values are gathered from the members' own records, and the series may have further members that aren't given here. A pair of members is compared in the methods that have both. The methods disagree on it if two put it in opposite orders, each by more than any stated margin, and it's otherwise too close to tell if one is within that margin. Signs are counted likewise. A percentage is null where the mean size is within the margin. Agreement between methods doesn't show that they're right.", "quantities": [{"quantity": "the threshold at 0 K of dissociative attachment, with the electron on what is lost, in eV", "methods_and_checks": ["A threshold is the least energy that an electron has to bring for the parts at rest, with no barrier or resonance calculated, and a negative one means that the step gives out energy. Single points in PySCF, in a triple-zeta basis with diffuse functions (quadruple zeta for CCSD(T)), on ωB97X-D3(BJ) structures, with a shared spin–orbit shift and, unless the value is vertical, zero-point energy. A member may never have been made. Each ion has the lowest form that any start reached. Other isomers weren't searched for, and may lie lower. Thresholds of attachment aren't checked against measurements."], "members": [{"member": "e⁻ + GaH(OiPr) → Ga(OiPr) + H⁻ (X = H)", "ωB97M-V": 0.22, "PBE0-D3(BJ)": 0.46, "r²SCAN-D4": 0.52, "B2GP-PLYP-D3(BJ)": 0.46, "CCSD(T)": 0.28}, {"member": "e⁻ + GaMe(OiPr) → Ga(OiPr) + CH3⁻ (X = Me)", "ωB97M-V": 0.79, "PBE0-D3(BJ)": 1.01, "r²SCAN-D4": 1.04, "B2GP-PLYP-D3(BJ)": 0.89, "CCSD(T)": 0.8}, {"member": "e⁻ + GaCl(OiPr) → Ga(OiPr) + Cl⁻ (X = Cl)", "ωB97M-V": -1.48, "PBE0-D3(BJ)": -1.27, "r²SCAN-D4": -1.18, "B2GP-PLYP-D3(BJ)": -1.37, "CCSD(T)": -1.43}, {"member": "e⁻ + Ga(OiPr)2 → Ga(OiPr) + OiPr⁻ (X = OiPr, isopropoxo)", "ωB97M-V": -0.22, "PBE0-D3(BJ)": -0.07, "r²SCAN-D4": 0.01, "B2GP-PLYP-D3(BJ)": -0.1}], "agreement": {"margin": 0.05, "all methods": {"on_each_member's_sign": {"agree": 3, "disagree": 0, "too_close_to_tell": 1}, "on_each_pair's_order": {"agree": 6, "disagree": 0}}, "PBE0-D3(BJ) against ωB97M-V": {"on_each_member's_sign": {"agree": 4, "disagree": 0}, "on_each_pair's_order": {"agree": 6, "disagree": 0}, "mean_difference": 0.205, "mean_absolute_difference_as_percent_of_the_mean_size": 30.3, "mean_absolute_difference_in_changes_between_members_as_percent_of_their_mean_size": 3.9}, "r²SCAN-D4 against ωB97M-V": {"on_each_member's_sign": {"agree": 3, "disagree": 0, "too_close_to_tell": 1}, "on_each_pair's_order": {"agree": 6, "disagree": 0}, "mean_difference": 0.27, "mean_absolute_difference_as_percent_of_the_mean_size": 39.9, "mean_absolute_difference_in_changes_between_members_as_percent_of_their_mean_size": 3.6}, "B2GP-PLYP-D3(BJ) against ωB97M-V": {"on_each_member's_sign": {"agree": 4, "disagree": 0}, "on_each_pair's_order": {"agree": 6, "disagree": 0}, "mean_difference": 0.142, "mean_absolute_difference_as_percent_of_the_mean_size": 21.0, "mean_absolute_difference_in_changes_between_members_as_percent_of_their_mean_size": 5.9}, "CCSD(T) against ωB97M-V": {"on_each_member's_sign": {"agree": 3, "disagree": 0}, "on_each_pair's_order": {"agree": 3, "disagree": 0}, "mean_difference": 0.04, "mean_absolute_difference_as_percent_of_the_mean_size": 4.8, "mean_absolute_difference_in_changes_between_members_as_percent_of_their_mean_size": 2.2}}}, {"quantity": "the threshold at 0 K of dissociative ionisation, in eV", "methods_and_checks": ["A threshold is the least energy that an electron has to bring for the parts at rest, with no barrier or resonance calculated, and a negative one means that the step gives out energy. Single points in PySCF, in a triple-zeta basis with diffuse functions (quadruple zeta for CCSD(T)), on ωB97X-D3(BJ) structures, with a shared spin–orbit shift and, unless the value is vertical, zero-point energy. A member may never have been made. Each ion has the lowest form that any start reached. Other isomers weren't searched for, and may lie lower. The check that follows covers only the members that are marked as within it. On 16 measured thresholds of dissociative ionisation (of halomethanes, three hydrides and three carbonyls), ωB97M-V is off by a mean of 0.25 eV (2.1%), which passes the limit of 3% that was set beforehand, as do its trends."], "members": [{"member": "e⁻ + GaH(OiPr) → Ga(OiPr)⁺ + H + 2 e⁻ (X = H)", "ωB97M-V": 9.83, "PBE0-D3(BJ)": 9.69, "r²SCAN-D4": 9.81, "B2GP-PLYP-D3(BJ)": 9.84, "CCSD(T)": 9.98}, {"member": "e⁻ + GaMe(OiPr) → Ga(OiPr)⁺ + CH3 + 2 e⁻ (X = Me)", "ωB97M-V": 9.69, "PBE0-D3(BJ)": 9.58, "r²SCAN-D4": 9.52, "B2GP-PLYP-D3(BJ)": 9.71, "CCSD(T)": 9.82}, {"member": "e⁻ + GaCl(OiPr) → Ga(OiPr)⁺ + Cl + 2 e⁻ (X = Cl)", "ωB97M-V": 10.95, "PBE0-D3(BJ)": 10.9, "r²SCAN-D4": 11.01, "B2GP-PLYP-D3(BJ)": 11.0, "CCSD(T)": 11.06}, {"member": "e⁻ + Ga(OiPr)2 → Ga(OiPr)⁺ + OiPr + 2 e⁻ (X = OiPr, isopropoxo)", "ωB97M-V": 10.35, "PBE0-D3(BJ)": 10.21, "r²SCAN-D4": 10.3, "B2GP-PLYP-D3(BJ)": 10.55}], "agreement": {"margin": 0.05, "all methods": {"on_each_member's_sign": {"agree": 4, "disagree": 0}, "on_each_pair's_order": {"agree": 6, "disagree": 0}}, "PBE0-D3(BJ) against ωB97M-V": {"on_each_member's_sign": {"agree": 4, "disagree": 0}, "on_each_pair's_order": {"agree": 6, "disagree": 0}, "mean_difference": -0.11, "mean_absolute_difference_as_percent_of_the_mean_size": 1.1, "mean_absolute_difference_in_changes_between_members_as_percent_of_their_mean_size": 7.0}, "r²SCAN-D4 against ωB97M-V": {"on_each_member's_sign": {"agree": 4, "disagree": 0}, "on_each_pair's_order": {"agree": 6, "disagree": 0}, "mean_difference": -0.045, "mean_absolute_difference_as_percent_of_the_mean_size": 0.7, "mean_absolute_difference_in_changes_between_members_as_percent_of_their_mean_size": 16.7}, "B2GP-PLYP-D3(BJ) against ωB97M-V": {"on_each_member's_sign": {"agree": 4, "disagree": 0}, "on_each_pair's_order": {"agree": 6, "disagree": 0}, "mean_difference": 0.07, "mean_absolute_difference_as_percent_of_the_mean_size": 0.7, "mean_absolute_difference_in_changes_between_members_as_percent_of_their_mean_size": 14.0}, "CCSD(T) against ωB97M-V": {"on_each_member's_sign": {"agree": 3, "disagree": 0}, "on_each_pair's_order": {"agree": 3, "disagree": 0}, "mean_difference": 0.13, "mean_absolute_difference_as_percent_of_the_mean_size": 1.3, "mean_absolute_difference_in_changes_between_members_as_percent_of_their_mean_size": 3.2}}}]}